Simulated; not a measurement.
{"material": "amorphous SiO₂", "defect": "As in place of O", "method": "These results are calculated by density functional theory, in the hybrid HSE06 unless a key names another functional. The film is modelled by 6 periodic cells, with no surface, which were chosen from 12 for a low energy, a wide gap and few dangling bonds. First the learned potential PET-MAD-S 1.6 quenched them from the melt at about 80 K/ps, with springs to keep hot anions from pairing. r²SCAN then aged each by keeping whichever of over 100 local disturbances lowered it, and r²SCAN+rVV10 relaxed it to zero stress. Plain r²SCAN then relaxed its atoms once more. Each site is a random O atom of a cell. The film only relaxes about the defect, and isn't melted or annealed with it, so an impurity that was there during growth may be bonded otherwise. Our plane-wave PAW DFT code relaxed each charge at fixed volume and spin, first in r²SCAN (500 eV) from distorted starts and from the neighbouring charges' structures, and then in HSE06 (450 eV) from the best of those, at the k-point (¼, ¼, ¼), with Γ too for the band edges. Spin–orbit coupling and zero-point motion are left out. Charged cells have Kumagai and Oba's correction, and vertical levels that of Gake et al., both in our own code, with the film's dielectric constants from perturbation theory in r²SCAN, at Γ in one to three of its cells.", "known_error": "In our tests, mostly on vacancies, H and main-group guests in oxides and nitrides, a site's thermodynamic level in HSE06 moved by 0.05 eV in VASP at the same structures (root mean square), by 0.2 in a cell four times as large, and by 0.2 with 60% more starts, which moved a mean of six sites by 0.1. Most hardly moved, and a few by 1 eV or more. Those starts moved HSE06's vertical levels by 0.4 eV, and formation energies in both HSE06 and r²SCAN by 0.2, apart from two sites in Si₃N₄. Where we compared them, HSE06's gaps of such cells lay from about 1.5 eV under measured ones (SiO₂ and AlN) to about 1 over (Nb₂O₅), so whether a level near an edge is in a real film's gap isn't settled.", "check_against_measurements": "In HSE06, eleven vertical levels in amorphous oxides were 0.9 eV from measured absorption, photoemission and detrapping energies (root mean square), which misses our bar of 0.6, though an absorption also has the attraction that these leave out. The error in a change was 1.2 eV, against 2.1 for predicting none. HSE06's thermodynamic levels in two silicate glasses failed against redox potentials in melts: under 80% of pairs were in order, and changes were worse than predicting none. A melt compensates each charge and these cells don't, and the errors follow the defect's charge, by about 1 eV for each unit.", "warnings": ["Some of these results are doubtful; see the notes after them."], "definitions": "A level is the Fermi level at which two relaxed charges are equal in energy, whatever barrier lies between them. A vertical level keeps the atoms of its first charge, and has no attraction between electron and hole. Each method's edges are its own highest filled and lowest empty levels of the same cell with nothing added. They can be tail states, and they and the film's own traps can lie on the miscoordinated atoms that a fast quench leaves. U is the level at which a charge gains an electron less that at which it loses one. It is given only at sites where every carrier is on or beside the defect, so its mean needn't be the difference of the mean levels. A carrier counts as spread if under about half of it lies in a sphere of 15 atoms' volume. So small a cell can't hold a shallow, hydrogen-like state. A state with no unpaired electron is spin-restricted. Each method has its own state of each charge, which is the lowest that it found, except that one with a spread carrier has to be 0.7 eV lower to count, and one with a carrier trapped elsewhere 0.5 eV. Charges that weren't tried can be lower, as the film itself can trap further carriers. A bond is any contact within 0.45 Å of the covalent radii's sum that no third atom bridges at over 80°. Formation energies have the Fermi level at the method's own valence edge, and exchange atoms with black As and O₂ molecules. They leave out what the glass itself gained, where undoing the defect shows a gain. An atom's spin or share is that in its Voronoi cell.", "charges_tried": ["+1", "0", "−1"], "site": "3 of 6", "place_angstrom": [4.28, 10.4, 4.9], "bonds_of_the_O_that_was_there_in_r2scan": "Si at 1.61, Si at 1.61 Å", "the_host_cells_atoms_by_number_of_bonds_in_r2scan": {"O": {"2": 72}, "Si": {"4": 36}}, "structure_before_relaxing_made_from_the_r2scan_host": {"lattice_angstrom": [[11.573, 0.278, -0.173], [0.278, 11.647, -0.398], [-0.173, -0.398, 12.012]], "positions_angstrom": {"O1": [11.55, 1.8, 0.83], "O2": [6.22, 11.76, 7.34], "O3": [9.06, 4.94, 7.55], "O4": [9.46, 1.67, 4.5], "O5": [2.82, 9.29, 10.07], "O6": [7.83, 0.16, 9.58], "O7": [5.97, 9.45, 3.18], "O8": [5.04, 8.09, 9.3], "O9": [9.36, 8.62, 0.98], "O10": [10.92, 0.62, 6.37], "O11": [7.13, 5.08, 9.16], "O12": [0.29, 8.32, 0.13], "O13": [6.18, 2.17, 6.28], "O14": [11.46, 4.52, 8.47], "O15": [6.84, 6.25, 6.73], "O16": [9.42, 6.23, 2.07], "O17": [9.95, 2.42, 8.13], "O18": [7.97, 3.73, 5.26], "O19": [4.25, 6.67, 6.3], "O20": [4.4, 7.66, 2.12], "O21": [3.64, 11.32, 11.55], "O22": [7.16, 9.54, 8.37], "O23": [1.06, 10.72, 11.32], "O24": [9.03, 8.34, 3.58], "O25": [0.81, 1.28, 8.5], "O26": [10.84, 4.31, 1.14], "O27": [2.21, 3.88, 9.85], "O28": [11.27, 8.5, 5.04], "O29": [9.69, 3.98, 3.41], "O30": [7.28, 8.12, 10.61], "O31": [9.84, 0.25, 11.17], "O32": [7.1, 7.46, 2.0], "O33": [9.38, 9.54, 9.69], "O34": [6.67, 11.41, 4.75], "O35": [1.03, 6.26, 1.43], "O36": [5.77, 2.05, 1.22], "O37": [2.91, 9.65, 0.79], "O38": [0.55, 5.64, 10.83], "O39": [10.62, 11.47, 8.32], "O40": [3.7, 2.53, 2.79], "O41": [3.81, 9.52, 7.5], "O42": [4.88, 0.26, 3.14], "O43": [10.87, 10.9, 0.81], "O44": [11.3, 9.16, 2.58], "O45": [2.97, 0.24, 9.46], "O46": [2.83, 4.79, 7.46], "O47": [3.2, 2.32, 7.94], "O48": [2.83, 7.27, -0.07], "O49": [8.33, 0.5, 6.56], "O50": [5.54, 6.06, 10.92], "O51": [5.14, 8.74, -0.09], "O52": [2.07, 9.24, 5.57], "O53": [10.55, 3.68, 5.95], "O54": [6.18, 2.53, 3.71], "O55": [2.76, 7.27, 8.41], "O56": [4.34, 1.89, 10.96], "O57": [8.51, 7.28, 8.47], "O58": [1.81, 7.33, 3.75], "O59": [1.57, 6.69, 6.22], "O60": [5.64, 11.17, 9.85], "O61": [9.91, 10.68, 4.3], "O62": [0.06, 3.0, 11.02], "O63": [4.72, 4.18, 9.17], "O64": [2.75, 4.99, 2.92], "O65": [5.87, 7.0, 4.3], "O66": [11.7, 5.56, 3.37], "O67": [1.82, 3.33, 1.11], "O68": [5.49, 4.56, 5.28], "O69": [2.43, 0.01, 6.89], "O70": [6.23, 3.59, 11.29], "O71": [4.28, 4.17, 0.85], "Si72": [10.28, 3.91, 7.55], "Si73": [9.55, 11.15, 9.48], "Si74": [2.54, 10.13, 11.44], "Si75": [1.23, 6.99, 0.02], "Si76": [10.85, 9.31, 1.02], "Si77": [2.36, 0.97, 8.18], "Si78": [3.82, 8.29, 0.74], "Si79": [5.73, 7.65, 10.69], "Si80": [1.28, 7.89, 5.18], "Si81": [9.57, 0.42, 5.51], "Si82": [10.37, 9.19, 3.91], "Si83": [8.11, 8.6, 9.3], "Si84": [7.85, 5.89, 7.96], "Si85": [3.59, 8.6, 8.82], "Si86": [5.63, 6.13, 5.65], "Si87": [6.75, 11.07, 8.69], "Si88": [8.7, 7.67, 2.13], "Si89": [5.91, 4.7, 10.13], "Si90": [0.65, 4.19, 10.08], "Si91": [2.87, 6.34, 7.09], "Si92": [5.47, 10.8, 3.89], "Si93": [10.89, 1.11, 7.92], "Si94": [5.82, 7.87, 2.92], "Si95": [3.24, 10.19, 6.12], "Si96": [6.72, 0.65, 6.44], "Si97": [4.03, 0.35, 10.66], "Si98": [0.32, 3.05, 0.6], "Si99": [9.45, 3.27, 4.8], "Si100": [10.43, 5.05, 2.49], "Si101": [5.29, 3.13, 0.09], "Si102": [1.47, 5.98, 2.95], "Si103": [3.26, 3.78, 8.63], "Si104": [3.12, 3.77, 1.92], "Si105": [5.14, 1.8, 2.71], "Si106": [6.44, 3.27, 5.12], "Si107": [11.2, 0.36, 0.21], "As108": [4.28, 10.4, 4.9]}}, "gap_in_hse06_ev": 7.48, "gap_in_r2scan_ev": 6.37, "levels": [{"charges": "+1/0", "above_valence_edge_in_hse06_ev": 2.1, "below_conduction_edge_in_hse06_ev": 5.38, "above_valence_edge_in_r2scan_ev": 1.16}, {"charges": "0/−1", "above_valence_edge_in_hse06_ev": 5.24, "below_conduction_edge_in_hse06_ev": 2.24, "above_valence_edge_in_r2scan_ev": 4.32}], "vertical_levels": [{"from_charge": "+1", "to_charge": "0", "above_valence_edge_in_hse06_ev": 3.41, "below_conduction_edge_in_hse06_ev": 4.07}, {"from_charge": "0", "to_charge": "+1", "above_valence_edge_in_hse06_ev": 1.15, "below_conduction_edge_in_hse06_ev": 6.32}, {"from_charge": "0", "to_charge": "−1", "above_valence_edge_in_hse06_ev": 6.14, "below_conduction_edge_in_hse06_ev": 1.34}, {"from_charge": "−1", "to_charge": "0", "above_valence_edge_in_hse06_ev": 4.33, "below_conduction_edge_in_hse06_ev": 3.15}], "u_by_charge_in_hse06_ev": {"0": 3.14}, "states_in_hse06": [{"charge": "+1", "unpaired_electrons": 0, "carriers": "on or beside the defect", "lowest_of_the_charges_tried_at_fermi_levels": "below 2.10 eV", "formation_energy_in_r2scan_ev": 5.09, "correction_included_in_hse06_ev": 0.57, "bonds_of_the_added_As": "Si at 2.34, Si at 2.38 Å", "other_minima": [{"uncorrected_energy_over_this_in_hse06_ev": 0.07, "unpaired_electrons": 2}, {"uncorrected_energy_over_this_in_hse06_ev": 0.11, "unpaired_electrons": 0}], "unpaired_electrons_tried_in_either_method": [0, 2], "starts": {"HSE06": 3, "r²SCAN": 13}, "largest_force_ev_per_angstrom": 0.02, "relaxed_positions_of_atoms_that_moved_over_0.15_angstrom": {"O2": [6.24, 11.99, 7.46], "O7": [5.83, 9.47, 3.11], "O13": [6.03, 2.11, 6.0], "O18": [8.05, 3.65, 5.44], "O24": [8.87, 8.38, 3.56], "O28": [11.04, 8.27, 5.07], "O31": [9.8, 0.22, 11.33], "O34": [6.31, 11.2, 5.0], "O35": [1.2, 6.24, 1.49], "O36": [5.97, 2.24, 1.04], "O39": [10.65, 11.56, 8.46], "O40": [3.95, 2.52, 2.77], "O41": [3.66, 9.48, 7.49], "O42": [5.57, 0.42, 2.91], "O49": [8.2, 0.5, 6.4], "O50": [5.51, 6.14, 10.77], "O52": [1.64, 9.13, 5.87], "O54": [6.47, 2.83, 3.52], "O58": [1.78, 7.28, 3.91], "O59": [1.45, 6.57, 6.33], "O62": [0.18, 2.95, 11.13], "O67": [1.85, 3.23, 1.3], "O70": [6.19, 3.7, 11.17], "Si80": [1.06, 7.72, 5.3], "Si89": [5.91, 4.79, 10.0], "Si92": [5.55, 10.95, 3.63], "Si95": [2.9, 10.04, 6.2], "Si101": [5.28, 3.25, -0.01], "Si105": [5.49, 2.0, 2.56], "As108": [3.21, 10.97, 4.07]}}, {"charge": "0", "unpaired_electrons": 1, "carriers": "on or beside the defect", "lowest_of_the_charges_tried_at_fermi_levels": "above 2.10 eV and below 5.24 eV", "formation_energy_in_r2scan_ev": 6.25, "bonds_of_the_added_As": "Si at 2.30, Si at 2.35 Å", "atoms_with_most_spin": [{"atom": "As108", "spin": 0.83}], "unpaired_electrons_tried_in_either_method": [1], "starts": {"HSE06": 2, "r²SCAN": 12}, "largest_force_ev_per_angstrom": 0.029, "relaxed_positions_of_atoms_that_moved_over_0.15_angstrom": {"O2": [6.24, 11.98, 7.45], "O3": [9.15, 5.11, 7.51], "O6": [7.76, 0.26, 9.77], "O7": [6.1, 9.46, 3.06], "O10": [10.79, 0.62, 6.49], "O13": [6.01, 2.11, 6.02], "O17": [9.82, 2.51, 8.16], "O18": [8.04, 3.63, 5.47], "O22": [7.15, 9.69, 8.37], "O25": [0.68, 1.37, 8.58], "O26": [10.9, 4.22, 1.25], "O28": [11.08, 8.27, 5.05], "O29": [9.65, 4.07, 3.53], "O31": [9.8, 0.26, 11.34], "O34": [6.28, 11.19, 4.96], "O36": [6.02, 2.24, 1.06], "O39": [10.51, 11.58, 8.45], "O40": [3.99, 2.53, 2.75], "O42": [5.56, 0.38, 2.9], "O45": [2.85, 0.3, 9.54], "O49": [8.17, 0.49, 6.37], "O50": [5.47, 6.11, 10.72], "O52": [1.7, 9.11, 5.89], "O54": [6.49, 2.78, 3.54], "O57": [8.48, 7.41, 8.4], "O59": [1.48, 6.53, 6.28], "O62": [0.18, 2.97, 11.15], "O67": [1.9, 3.25, 1.27], "O69": [2.17, -0.02, 7.02], "O70": [6.23, 3.69, 11.15], "Si73": [9.48, 11.23, 9.62], "Si77": [2.21, 0.99, 8.25], "Si80": [1.11, 7.74, 5.29], "Si89": [5.91, 4.76, 9.97], "Si92": [5.51, 10.86, 3.58], "Si93": [10.76, 1.18, 8.0], "Si95": [2.92, 10.15, 6.14], "Si96": [6.55, 0.64, 6.39], "Si98": [0.41, 3.0, 0.72], "Si101": [5.33, 3.25, 0.01], "Si105": [5.51, 1.95, 2.57], "As108": [3.23, 10.71, 3.88]}}, {"charge": "−1", "unpaired_electrons": 0, "lowest_of_the_charges_tried_at_fermi_levels": "above 5.24 eV", "formation_energy_in_r2scan_ev": 10.57, "correction_included_in_hse06_ev": 0.3, "bonds_of_the_added_As": "Si at 2.22, Si at 2.26 Å", "unpaired_electrons_tried_in_either_method": [0], "starts": {"HSE06": 1, "r²SCAN": 6}, "largest_force_ev_per_angstrom": 0.054, "relaxed_positions_of_atoms_that_moved_over_0.15_angstrom": {"O1": [11.66, 1.73, 0.9], "O2": [6.24, 11.97, 7.43], "O3": [9.15, 5.1, 7.52], "O6": [7.76, 0.25, 9.77], "O7": [6.2, 9.48, 3.03], "O8": [5.04, 8.21, 9.2], "O10": [10.78, 0.63, 6.49], "O13": [6.02, 2.11, 6.03], "O17": [9.82, 2.5, 8.18], "O18": [8.04, 3.62, 5.47], "O25": [0.67, 1.39, 8.6], "O26": [10.9, 4.19, 1.26], "O28": [11.1, 8.27, 5.06], "O29": [9.64, 4.06, 3.53], "O31": [9.8, 0.25, 11.33], "O34": [6.34, 11.18, 4.92], "O35": [1.13, 6.19, 1.52], "O36": [6.03, 2.24, 1.08], "O39": [10.51, 11.58, 8.44], "O40": [4.0, 2.53, 2.75], "O42": [5.57, 0.35, 2.88], "O45": [2.84, 0.33, 9.57], "O49": [8.17, 0.51, 6.39], "O50": [5.46, 6.11, 10.71], "O52": [1.69, 9.11, 5.96], "O54": [6.49, 2.76, 3.55], "O58": [1.78, 7.27, 3.89], "O59": [1.49, 6.53, 6.27], "O62": [0.18, 2.97, 11.15], "O66": [11.79, 5.45, 3.43], "O67": [1.91, 3.25, 1.27], "O69": [2.13, -0.08, 7.07], "O70": [6.23, 3.7, 11.16], "Si73": [9.48, 11.22, 9.62], "Si77": [2.2, 0.97, 8.25], "Si80": [1.13, 7.77, 5.31], "Si89": [5.89, 4.75, 9.97], "Si92": [5.45, 10.83, 3.6], "Si93": [10.77, 1.18, 8.0], "Si95": [2.96, 10.16, 6.05], "Si96": [6.55, 0.62, 6.36], "Si98": [0.42, 2.99, 0.72], "Si104": [3.26, 3.75, 1.99], "Si105": [5.5, 1.91, 2.58], "As108": [3.26, 10.56, 3.84]}}], "notes_on_the_results": {"warnings": ["HSE06 often shares a hole between two O in silica, as at five of our six sites of Al there, where spin resonance finds it on one."]}}